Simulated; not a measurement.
{"formula": "La2(CN2)NBr", "space_group": "Cmmm", "property": "band gap", "method": {"name": "HSE06, without phonons or spin–orbit coupling, but for the values that name the coupling", "program": "dft", "known_error": "In our tests on 150 semiconductors to which it gave 1 to 4 eV, HSE06 missed the measured gap by 0.3 eV on average, and was up to about 1 eV too narrow in ionic ones."}, "notes": ["HSE06's band edges were sought on its k-mesh, at points where the ground state's bands lie at or near their edges, and where its own levels pointed to a narrower gap. So a place that symmetry doesn't fix is usually taken from those bands, and is only rough.", "Coordinates of k are in the reciprocal axes of the conventional cell."], "values": {"band_gap_eV": 2.63, "gap_type": "indirect", "valence_top_at": "zone-boundary point k = (0, 0, 0.5)", "conduction_bottom_at": "zone-boundary point k = (0, 1, 0)", "least_direct_gap_eV": 3.31, "least_direct_gap_at": "near k = (0, 0, 0.36)", "band_gap_with_spin_orbit_eV": 2.62}, "structure": {"cell": {"a": 9.714, "b": 13.653, "c": 3.97}, "sites": [["La", "4g", 0.2165, 0, 0], ["La", "4j", 0, 0.3634, 0.5], ["C", "4e", 0.25, 0.25, 0], ["N", "4h", 0.3463, 0, 0.5], ["N", "8p", 0.1739, 0.3219, 0], ["Br", "4j", 0, 0.1258, 0.5]], "relaxed_in": "r²SCAN", "starting_structure": "a calculated one, made by putting other elements into a structure from the Materials Project or the Crystallography Open Database and relaxing it with the learned potential PET-OMat"}, "ground_state": {"method": "r²SCAN", "program": "dft", "energy_above_hull_meV_per_atom": 0, "band_gap_eV": 2.02, "magnetic_order": "none"}, "notes_on_the_results": {"notes": ["The gap with spin–orbit coupling is HSE06's, less the 0.01 eV that the coupling takes from the gap in r²SCAN on this structure."]}, "run_times": {"this_property": ["HSE06 single point with band energies (14 atoms, 54 k-points, bands at 7 k-points): 27 s on 16 vCPUs (Intel Xeon).", "r²SCAN+SOC single point with band energies (14 atoms, 40 k-points, with a search for the band edges over many further k-points): 34 s on 16 vCPUs (Intel Xeon).", "Together these used 16 vCPU-minutes.", "Of these, the runs added for a study of the band edges with spin–orbit coupling (methods run: r²SCAN+SOC) used 9.1 vCPU-minutes.", "A calculation may also rest on runs that weren't added for it."]}}